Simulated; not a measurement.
{"formula": "C15H11ClO4", "space_group": "P2_1", "property": "relaxed structure and formation energy", "method": {"name": "r²SCAN+rVV10", "program": "dft", "known_error": "On molecular and organic crystals with hydrogen in our tests, none with a Hubbard U, it put 14 formation energies 0.1 eV per atom below their measured enthalpies, and made volumes 5% too small, on average. Its competing phases and elements may have used any of our builds. Put on one zero, their energies agreed within 0.13 meV per atom in nine of ten, but about one magnetic run in fifty ended in another state."}, "notes": ["The hull is built from a list of measured and predicted phases of these elements, in the same method. Most of those were relaxed by a learned potential and then loosely by DFT, which in a few left the potential's cell as it was.", "The formation energy leaves out zero-point energy, which matters with so much hydrogen.", "The cohesive energy is relative to free atoms, and not to free molecules.", "An organic compound can lie far above the hull and still keep, since its bonds change only over high barriers.", "The groups are judged by their atoms' distances, and leave out bonds to metals.", "A label such as C1 counts that element's sites, in the structure's order.", "The formation energy is relative to graphite, H₂ molecules, O₂ molecules and Cl₂ molecules.", "Our list of phases has no other structure of this formula, so none was compared.", "In a crystal of molecules, the gap in r²SCAN+rVV10 was typically 35 to 45% narrower than by G₀W₀ in our tests."], "structure": {"cell": {"a": 5.386, "b": 8.043, "c": 14.324, "beta": 95.93}, "sites": [["C", "2a", -0.0033, 0, 0.1333], ["C", "2a", 0.0476, 0.9633, 0.8395], ["C", "2a", 0.0419, 0.2986, 0.1369], ["C", "2a", 0.083, 0.6543, 0.8397], ["C", "2a", 0.0919, 0.4621, 0.6003], ["C", "2a", 0.1567, 0.6195, 0.5724], ["C", "2a", 0.1728, 0.2021, 0.6906], ["C", "2a", 0.2072, 0.9875, 0.0842], ["C", "2a", 0.2494, 0.285, 0.0861], ["C", "2a", 0.256, 0.3674, 0.6608], ["C", "2a", 0.3323, 0.1311, 0.0602], ["C", "2a", 0.3455, 0.1117, 0.7648], ["C", "2a", 0.3898, 0.6824, 0.6058], ["C", "2a", 0.4441, 0.0917, 0.3332], ["C", "2a", 0.4891, 0.4336, 0.6935], ["H", "2a", 0.0891, 0.9109, 0.424], ["H", "2a", 0.03, 0.692, 0.525], ["H", "2a", 0.1009, 0.3878, 0.8502], ["H", "2a", 0.2448, 0.6638, 0.8012], ["H", "2a", 0.1942, 0.7492, 0.0799], ["H", "2a", 0.265, 0.1442, 0.3076], ["H", "2a", 0.3455, 0.3961, 0.0668], ["H", "2a", 0.3834, 0.1899, 0.8272], ["H", "2a", 0.3779, 0.8626, 0.2606], ["H", "2a", 0.4942, 0.1203, 0.0218], ["H", "2a", 0.5229, 0.0831, 0.7377], ["O", "2a", 0.0254, 0.6411, 0.3405], ["O", "2a", 0.0374, 0.5955, 0.1359], ["O", "2a", 0.2444, 0.9566, 0.7891], ["O", "2a", 0.2976, 0.8398, 0.0594], ["Cl", "2a", 0.4811, 0.8767, 0.57]], "relaxed_in": "r²SCAN+rVV10", "before_relaxation": {"source": "a measured one from the Crystallography Open Database", "space_group": "P2_1", "cell": {"a": 5.531, "b": 8.132, "c": 14.857, "beta": 95.12}, "sites": [["C", "2a", 0.007, 0, 0.1335], ["C", "2a", 0.0374, 0.9572, 0.8412], ["C", "2a", 0.0468, 0.2933, 0.1361], ["C", "2a", 0.0711, 0.6514, 0.8409], ["C", "2a", 0.1002, 0.4433, 0.6031], ["C", "2a", 0.1676, 0.5964, 0.5741], ["C", "2a", 0.1694, 0.1909, 0.6942], ["C", "2a", 0.2099, 0.9866, 0.0856], ["C", "2a", 0.2488, 0.2787, 0.0859], ["C", "2a", 0.252, 0.3537, 0.6638], ["C", "2a", 0.3291, 0.1277, 0.0618], ["C", "2a", 0.3296, 0.1045, 0.7665], ["C", "2a", 0.3875, 0.66, 0.6066], ["C", "2a", 0.4578, 0.0748, 0.3325], ["C", "2a", 0.4738, 0.4217, 0.6955], ["H", "2a", 0.0492, 0.8997, 0.4185], ["H", "2a", 0.065, 0.6557, 0.5331], ["H", "2a", 0.0763, 0.4059, 0.8516], ["H", "2a", 0.2052, 0.659, 0.8075], ["H", "2a", 0.211, 0.7711, 0.076], ["H", "2a", 0.3095, 0.1198, 0.3107], ["H", "2a", 0.3287, 0.3728, 0.0688], ["H", "2a", 0.3517, 0.1743, 0.8195], ["H", "2a", 0.4222, 0.8629, 0.2638], ["H", "2a", 0.4647, 0.1195, 0.0293], ["H", "2a", 0.4879, 0.0857, 0.7451], ["O", "2a", 0.021, 0.631, 0.3359], ["O", "2a", 0.0441, 0.5862, 0.1355], ["O", "2a", 0.2288, 0.9501, 0.7911], ["O", "2a", 0.2976, 0.84, 0.0606], ["Cl", "2a", 0.4768, 0.8516, 0.5697]]}}, "values": {"formation_energy_eV_per_atom": -0.257, "energy_above_hull_meV_per_atom": 235, "cohesive_energy_eV_per_atom": 5.23, "band_gap_eV": 2.91, "gap_is_direct": true, "least_direct_gap_eV": 2.91, "density_g_per_cm3": 1.56, "volume_Å3_per_atom": 9.95, "magnetic_order": "none", "covalent_groups_of_non_metals_per_formula_unit": {"C15H11ClO4": 1}, "dimensions_of_bonding": 0, "is_polar": true, "nearest_neighbours_Å": {"H–O": 0.98, "C–H": 1.08, "C–O": 1.22, "C–C": 1.38, "C–Cl": 1.73}, "neighbours": {"C1, C4, C5, C6, C9, C11, C14 and C15": "1 H at 1.08 Å and 2 C at 1.38 to 1.40 Å (C–C–C 119 to 121°)", "C2": "2 O at 1.22 and 1.34 Å and 1 C at 1.46 Å", "C3 and C10": "3 C at 1.40 to 1.48 Å", "C7 and C8": "1 O at 1.22 to 1.35 Å and 2 C at 1.40 to 1.52 Å", "C12": "2 H at 1.09 Å (108° apart), 1 O at 1.42 Å and 1 C at 1.52 Å (O–C–C 112°)", "C13": "2 C at 1.39 Å (122° apart) and 1 Cl at 1.73 Å", "H1, H2, H3, H4, H6, H7, H8, H9, H10 and H11": "1 C at 1.08 to 1.09 Å", "H5": "1 O at 0.98 Å, facing 1 O at 1.74 Å (O–H···O 170°)", "O1 and O2": "1 C at 1.22 Å", "O3": "2 C at 1.34 and 1.42 Å (116° apart)", "O4": "1 H at 0.98 Å and 1 C at 1.35 Å", "Cl": "1 C at 1.73 Å"}, "lowest_mixture_of_other_formulas": [{"formula": "C", "share_of_atoms": 0.468}, {"formula": "(H3O)Cl·3H2O", "space_group": "P2_1", "share_of_atoms": 0.452, "formation_energy_eV_per_atom": -1.045, "structure_is_by_analogy": true}, {"formula": "CH4", "space_group": "I-43m", "share_of_atoms": 0.081, "formation_energy_eV_per_atom": -0.258, "structure_is_from": "the Materials Project"}], "energy_above_that_mixture_meV_per_atom": 235}, "measured": ["Measured at an unlisted temperature: a = 5.531 Å, b = 8.132 Å, c = 14.857 Å and β = 95.12° (Fun et al., Acta Crystallographica E, 2011; COD 2231810). The relaxed volume is 7.3% smaller. In the measured cell, the relaxed fractional coordinates put every atom but H within 0.13 Å of its measured place, and every H within 0.31 Å. A measured place of H is often rough, above all where it was found with X-rays, which hardly see H and put it too near the atom that it is bonded to."], "notes_on_the_results": {"notes": ["DFT reaches this structure both by itself and after a learned potential has taken the relaxation's first steps. No distortion of lower symmetry was looked for, except any that an order of spins or orbitals brings, so the crystal may be unstable against one.", "Its volume ends 7% smaller than in the measured structure from which it began. The calculation leaves out thermal and zero-point expansion.", "The strongest bonds, judged by their lengths, form separate C₁₅H₁₁O₄Cl groups, and the shortest contact between those is H–O at 1.74 Å. Between atoms other than H it is O–O at 2.71 Å.", "No moments survive from a start with parallel spins.", "The band gap is direct, at the zone-boundary point k = (0.5, 0, 0). Here k is in the reciprocal axes of the conventional cell."]}, "run_times": {"relaxation_and_ground_state": ["The learned potential PET-MAD, first guess at the structure, which DFT may not use (62 atoms): 49 s on 4 vCPUs (AMD EPYC).", "r²SCAN+rVV10 single point, 2 runs (62 atoms, 16 k-points, spin-polarised): 19 to 22 s each on 16 vCPUs (AMD EPYC).", "r²SCAN+rVV10 relaxation, 4 runs (62 atoms): from 16 s (12 k-points, 8 steps) to 35 s (12 k-points, 11 steps) on 16 vCPUs (AMD EPYC), summing to 1.8 min.", "r²SCAN+rVV10 single point with band energies, 2 runs (62 atoms, 20 k-points): 37 s (bands at 54 k-points) and 39 s (bands at 90 k-points) on 16 vCPUs (AMD EPYC).", "Together these used 64 vCPU-minutes."]}}